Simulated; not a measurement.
{"material": "amorphous SiO₂/largely crystalline HfO₂ with an oxide layer of B, at 3.6×10¹⁴ cations/cm²", "family": "thinner and thicker dipole layers between amorphous silica and largely crystalline hafnia", "design": {"dopant": "B", "codopant": null, "share": 50, "cations": 4}, "added_cations_1e14_per_cm2": {"B": 3.63}, "method": "Learned potentials made this structure. NEP89 quenched the two films, and PET-MAD relaxed them, and then, with every mass set to 25 u, melted the middle of the stack at 5000 K, held it at 3200 K for 4.5 ps, cooled it to 1400 K in 9 ps and then to 100 K, and relaxed it. r²SCAN at 500 eV (PAW, Γ point, dipole correction) then relaxed it for up to 12 steps, towards 0.12 eV/Å. Atoms tagged 0 stayed where the potentials put them, and those tagged 2 moved as one body. The undoped stacks' and crystalline oxides' values were calculated beforehand in the DFT code, with the same PAW files. A threshold shift is the vacuum step of a blank, which is the same stack with a layer of HfO₂, less this stack's. The blank's layer has as many cations as this one. What HSE06 adds to the blank is taken from a blank with eight. No cell was tested for whether bonds still join the silica to the hafnia.", "check_against_measurements": "At this dose the method failed its check. With La, Al and Y, mean shifts from the blank were 0.165 V off, where predicting no shift gives 0.166, though the three came out in the measured order. From the stack with no layer, which wasn't the check's zero, they were 0.05 V off. The measured values were interpolated or scaled from other doses, and the other elements and quantities are unchecked at this one. No measured shift was compared for B.", "limits": "There is no silicon channel, gate metal or fixed charge, and the layer was put at the interface by hand. The potentials have no explicit long-range electrostatics. PET-MAD's energies favour large dipoles more than r²SCAN's do, so it probably exaggerates differences between layers. The slab's free faces can set its gap. The melt's height is fixed by an assumed volume for each oxide, which the added thickness mostly repeats.", "note": "This is one small glass. Its step scatters from glass to glass by 0.6 to 1.2 V, depending on the layer, so only the mean of many is a prediction. A state's shares are as the DFT code divides it among the atoms, and another division would give other shares.", "zero_of_the_shifts": "The blank only adds HfO₂ to HfO₂, which should shift nothing, yet its vacuum step lies 0.21 ± 0.05 V from that of the stack with no layer, for an unknown cause. So the zero of these shifts is unsure by about that much, and those from the blank were mostly more negative than the measured ones. This layer's mean shift is negative from the blank and positive from the stack with no layer, so the calculation doesn't show which way it moves a threshold.", "threshold_shift_of_all_cells_V": {"mean": -0.098, "standard_error": 0.08, "cells": 127, "mean_from_the_stack_with_no_layer": 0.111}, "r2SCAN": {"vacuum_step_hafnia_less_silica_eV": -1.523, "slab_gap_eV": 4.527, "highest_filled_state_shares": {"O": 0.95, "Si": 0.01, "Hf": 0.04, "B": 0.01}, "lowest_empty_state_shares": {"O": 0.4, "Si": 0.0, "Hf": 0.6, "B": 0.0}, "threshold_shift_V": 0.168, "largest_force_left_eV_per_angstrom": 0.098, "dopants": {"B": {"effective_coordination_number": 2.99, "oxygen_bond_angstrom": 1.368, "share_of_its_oxygens_on_Si": 0.36, "share_of_its_oxygens_on_Hf": 0.55}}, "Si_O_Si_bridges": 42, "oxygens_on_one_Si": 12, "O_O_bonds": 0}, "structure_from_the_learned_potentials": {"cell_angstrom": [10.5, 10.5, 28.0], "elements": "O O O O O O Si Si O Si Si O Si Si O O O Si O O O O O Si O Si O O O O O O Si O O Si Si Si O Si O O O O Si O O O Si O O Si Si Si O Si O O O Si O Si O O O Si O O O Si O O O Hf O Hf O O Hf O O O O O Hf Hf O O O O O O Hf O Hf O O O O Hf O O O O O O Hf Hf Hf Hf O O Hf O O O Hf Hf O O O Hf O O O Hf Hf Hf O Hf O O O Hf Hf O O Hf O O O O O Hf O O O B O O B O B B", "tags": "0100101101011100000011111000011001011101100101010000111000100011111111112112211222121222121121121111222111121211222221222121222221211211121121111111111111", "positions_angstrom": [[6.141, 8.973, 7.599], [10.392, 5.844, 11.793], [9.391, 1.949, 9.358], [10.166, 5.298, 6.552], [0.699, 7.657, 10.141], [6.963, 2.756, 8.711], [8.328, 3.201, 9.498], [10.234, 10.262, 12.479], [1.742, 6.793, 5.78], [4.49, 8.592, 10.703], [8.683, 5.002, 7.159], [8.205, 2.368, 13.67], [7.454, 3.377, 12.591], [3.491, 8.384, 13.722], [5.403, 3.307, 6.753], [3.148, 7.397, 7.957], [1.824, 9.548, 8.282], [3.17, 6.574, 6.553], [3.683, 3.306, 8.731], [4.172, 9.455, 9.348], [6.097, 8.738, 10.836], [5.889, 3.002, 12.644], [8.573, 7.616, 11.124], [3.15, 3.633, 10.207], [4.12, 7.046, 10.399], [0.199, 6.823, 6.303], [8.494, 9.266, 6.875], [4.538, 7.1, 5.824], [6.724, 8.22, 5.303], [2.858, 2.242, 10.963], [2.935, 1.724, 13.457], [7.877, 6.436, 6.937], [0.592, 8.653, 8.869], [1.774, 4.524, 10.292], [10.077, 9.801, 9.352], [9.036, 0.407, 9.847], [10.169, 7.416, 11.383], [6.278, 9.25, 14.156], [7.638, 0.006, 9.113], [7.023, 7.619, 11.576], [4.741, 8.827, 14.738], [3.407, 5.007, 6.804], [8.854, 4.558, 8.732], [2.244, 5.501, 12.652], [5.357, 8.448, 6.242], [7.693, 4.903, 13.122], [4.016, 9.436, 6.584], [2.353, 9.106, 14.664], [8.147, 7.855, 6.093], [7.968, 3.675, 6.473], [6.979, 1.038, 6.766], [7.304, 10.127, 7.586], [1.887, 1.97, 12.253], [5.098, 5.765, 10.223], [5.928, 0.209, 13.58], [4.506, 4.257, 7.72], [0.11, 7.644, 7.705], [5.345, 5.358, 8.633], [6.777, 8.073, 13.134], [3.329, 9.028, 8.032], [9.567, 7.525, 5.325], [6.842, 2.643, 7.101], [8.032, 3.359, 11.076], [10.028, 10.486, 14.073], [3.743, 8.893, 12.181], [8.52, 2.768, 15.234], [4.35, 4.499, 10.894], [3.531, 6.809, 14.004], [6.438, 6.173, 11.051], [1.124, 4.775, 11.773], [9.012, 0.229, 11.48], [1.022, 0.631, 12.008], [10.408, 3.61, 22.695], [3.465, 9.293, 16.621], [10.467, 7.588, 15.157], [10.406, 10.301, 21.169], [5.156, 9.182, 20.882], [7.348, 7.554, 18.052], [5.308, 6.413, 18.488], [5.156, 6.46, 20.683], [5.157, 3.931, 20.873], [6.904, 3.611, 22.692], [1.834, 4.874, 17.148], [8.656, 9.186, 20.877], [4.951, 1.354, 18.508], [6.906, 5.049, 21.163], [10.409, 6.417, 22.635], [10.404, 1.167, 22.646], [3.252, 2.433, 17.995], [1.655, 9.181, 20.878], [0.04, 5.234, 19.069], [3.445, 5.699, 19.071], [1.655, 7.708, 22.266], [3.377, 10.465, 19.026], [4.865, 1.869, 13.845], [8.657, 3.936, 20.88], [0.13, 10.165, 19.044], [4.803, 2.587, 15.633], [8.51, 6.387, 14.688], [6.724, 9.302, 17.338], [5.164, 1.21, 20.685], [8.656, 6.463, 20.68], [3.403, 8.857, 22.697], [6.377, 2.682, 18.587], [4.964, 8.233, 17.619], [8.106, 1.739, 16.437], [3.689, 4.009, 16.482], [1.656, 2.462, 22.271], [8.665, 6.112, 18.556], [5.156, 7.71, 22.269], [0.046, 8.651, 12.382], [6.871, 5.336, 19.136], [10.408, 5.047, 21.163], [3.407, 6.414, 22.638], [1.661, 6.458, 20.68], [10.404, 8.858, 22.694], [3.406, 10.295, 21.168], [0.375, 9.455, 15.499], [6.905, 6.417, 22.638], [6.906, 8.859, 22.695], [8.657, 1.216, 20.686], [1.667, 1.073, 18.502], [1.658, 3.929, 20.876], [7.229, 9.264, 15.44], [3.407, 3.608, 22.694], [3.407, 5.047, 21.164], [8.655, 7.713, 22.265], [5.158, 2.463, 22.268], [3.409, 1.166, 22.638], [8.206, 2.104, 18.421], [1.652, 1.209, 20.688], [9.602, 9.42, 17.085], [6.966, 0.122, 18.862], [6.906, 10.301, 21.17], [0.018, 3.999, 17.167], [10.272, 7.779, 18.718], [5.064, 0.123, 16.917], [8.657, 2.463, 22.272], [2.274, 7.917, 17.356], [0.089, 2.286, 18.226], [6.911, 1.168, 22.646], [9.7, 5.97, 16.703], [5.018, 5.313, 16.91], [1.641, 6.462, 18.529], [3.116, 4.571, 14.66], [10.091, 3.151, 15.444], [7.719, 4.214, 15.39], [2.95, 5.583, 13.798], [1.776, 0.052, 16.742], [8.658, 4.004, 18.009], [7.944, 5.17, 14.434], [0.87, 3.271, 12.381], [9.558, 6.664, 15.516], [10.158, 9.078, 18.302]]}, "structure_after_r2SCAN": {"cell_angstrom": [10.5, 10.5, 28.0], "elements": "O O O O O O Si Si O Si Si O Si Si O O O Si O O O O O Si O Si O O O O O O Si O O Si Si Si O Si O O O O Si O O O Si O O Si Si Si O Si O O O Si O Si O O O Si O O O Si O O O Hf O Hf O O Hf O O O O O Hf Hf O O O O O O Hf O Hf O O O O Hf O O O O O O Hf Hf Hf Hf O O Hf O O O Hf Hf O O O Hf O O O Hf Hf Hf O Hf O O O Hf Hf O O Hf O O O O O Hf O O O B O O B O B B", "tags": "0100101101011100000011111000011001011101100101010000111000100011111111112112211222121222121121121111222111121211222221222121222221211211121121111111111111", "positions_angstrom": [[6.141, 8.973, 7.599], [10.567, 5.869, 11.842], [9.391, 1.949, 9.358], [10.166, 5.298, 6.552], [0.823, 7.665, 10.123], [6.963, 2.756, 8.711], [8.338, 3.201, 9.478], [10.368, 10.302, 12.401], [1.742, 6.793, 5.78], [4.642, 8.575, 10.626], [8.683, 5.002, 7.159], [8.466, 2.436, 13.54], [7.594, 3.443, 12.569], [3.871, 8.348, 13.645], [5.403, 3.307, 6.753], [3.148, 7.397, 7.957], [1.824, 9.548, 8.282], [3.17, 6.574, 6.553], [3.683, 3.306, 8.731], [4.172, 9.455, 9.348], [6.258, 8.665, 10.604], [6.038, 3.068, 12.692], [8.727, 7.542, 10.955], [3.261, 3.631, 10.242], [4.211, 7.032, 10.398], [0.199, 6.823, 6.303], [8.494, 9.266, 6.875], [4.538, 7.1, 5.824], [6.724, 8.22, 5.303], [3.019, 2.242, 11.004], [3.049, 1.688, 13.495], [7.877, 6.436, 6.937], [0.592, 8.653, 8.869], [1.932, 4.571, 10.388], [10.077, 9.801, 9.352], [9.043, 0.411, 9.843], [10.296, 7.406, 11.356], [6.591, 9.333, 13.965], [7.638, 0.006, 9.113], [7.184, 7.592, 11.406], [5.138, 8.803, 14.654], [3.407, 5.007, 6.804], [8.854, 4.558, 8.732], [2.336, 5.477, 12.859], [5.357, 8.448, 6.242], [7.854, 4.973, 13.076], [4.016, 9.436, 6.584], [2.738, 9.072, 14.54], [8.147, 7.855, 6.093], [7.968, 3.675, 6.473], [6.979, 1.038, 6.766], [7.304, 10.127, 7.586], [2.025, 1.946, 12.264], [5.181, 5.749, 10.221], [6.096, 0.281, 13.451], [4.506, 4.257, 7.72], [0.11, 7.644, 7.705], [5.345, 5.358, 8.633], [6.998, 8.143, 12.928], [3.329, 9.028, 8.032], [9.567, 7.525, 5.325], [6.842, 2.643, 7.101], [8.076, 3.406, 11.038], [10.34, 10.588, 14.001], [4.047, 8.933, 12.131], [8.969, 2.799, 15.052], [4.48, 4.474, 10.918], [4.002, 6.759, 13.79], [6.556, 6.137, 10.984], [1.284, 4.786, 11.87], [9.082, 0.259, 11.48], [1.16, 0.634, 11.873], [11.054, 3.639, 22.386], [4.084, 9.394, 16.569], [10.893, 7.73, 14.988], [11.052, 10.33, 20.861], [5.802, 9.212, 20.574], [7.989, 7.546, 17.654], [5.976, 6.498, 18.179], [5.802, 6.49, 20.374], [5.803, 3.96, 20.564], [7.55, 3.64, 22.384], [2.397, 4.94, 16.803], [9.302, 9.215, 20.568], [5.594, 1.455, 18.168], [7.552, 5.078, 20.855], [11.055, 6.446, 22.326], [11.05, 1.196, 22.338], [3.832, 2.538, 17.884], [2.301, 9.21, 20.569], [0.666, 5.26, 18.767], [4.1, 5.609, 18.71], [2.301, 7.738, 21.958], [4.018, 10.478, 18.648], [5.015, 1.909, 13.839], [9.303, 3.965, 20.572], [0.746, 10.209, 18.77], [5.239, 2.553, 15.661], [8.995, 6.444, 14.446], [7.459, 9.383, 17.051], [5.81, 1.239, 20.377], [9.302, 6.492, 20.372], [4.049, 8.886, 22.388], [7.026, 2.745, 18.384], [5.662, 8.366, 17.475], [8.628, 1.744, 16.25], [4.293, 4.164, 16.384], [2.302, 2.491, 21.963], [9.282, 6.134, 18.249], [5.802, 7.739, 21.961], [0.091, 8.682, 12.325], [7.501, 5.385, 18.838], [11.054, 5.076, 20.855], [4.053, 6.443, 22.33], [2.307, 6.487, 20.372], [11.05, 8.887, 22.385], [4.052, 10.324, 20.86], [0.853, 9.579, 15.321], [7.552, 6.446, 22.329], [7.553, 8.888, 22.387], [9.303, 1.244, 20.377], [2.285, 1.174, 18.241], [2.304, 3.958, 20.568], [7.701, 9.362, 15.104], [4.053, 3.637, 22.385], [4.053, 5.076, 20.855], [9.301, 7.742, 21.957], [5.804, 2.492, 21.959], [4.055, 1.195, 22.329], [8.844, 2.123, 18.217], [2.298, 1.238, 20.38], [9.999, 9.522, 16.922], [7.625, 0.173, 18.617], [7.552, 10.33, 20.862], [0.582, 4.022, 16.828], [10.895, 7.828, 18.397], [5.766, 0.177, 16.642], [9.303, 2.492, 21.964], [2.979, 7.923, 17.193], [0.697, 2.329, 17.922], [7.557, 1.197, 22.337], [10.281, 5.96, 16.391], [5.684, 5.471, 16.561], [2.278, 6.452, 18.252], [3.812, 4.483, 14.454], [10.567, 3.119, 15.164], [8.279, 4.289, 15.292], [3.389, 5.529, 13.707], [2.318, 0.116, 16.527], [9.292, 4.021, 17.761], [8.35, 5.24, 14.31], [1.022, 3.256, 12.402], [10.049, 6.728, 15.265], [10.702, 9.135, 18.063]]}, "run_times": ["melt and quench of 2 cells with the learned potential PET-MAD, 64 runs (154 atoms): 2,157 to 5,452 s each on 4 vCPUs (AMD EPYC, Intel Xeon).", "r²SCAN relaxation, 128 runs (154 atoms): 102 to 802 s each on 16 vCPUs (AMD EPYC, Intel Xeon).", "HSE06 single point, 4 runs (154 atoms): 323 to 417 s each on 16 vCPUs (AMD EPYC)."]}